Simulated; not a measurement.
{"formula": "LaRu4P12", "space_group": "Im-3", "property": "relaxed structure and ground state", "method": {"name": "B3LYP", "program": "dft", "in_general": "The crystal is relaxed with density functional theory in a plane-wave PAW code, using B3LYP, a hybrid functional that was fitted to molecules, with a fifth of exact exchange, with spin. DFT starts from a learned potential's guess (PET-MAD or PET-OMat) where that lies near the starting structure, and from the starting structure too where the guess goes far. A few collinear magnetic orders are tried wherever a moment survives, and the relaxation keeps the starting symmetry unless such an order lowers it. All this is at 0 K, for perfectly ordered crystals, without zero-point energy, spin–orbit coupling, a Hubbard U or long-range dispersion forces. Here r²SCAN relaxes each crystal first and searches its magnetic orders. B3LYP then relaxes it again on a coarser k-mesh, and its energy is corrected to the usual mesh by the change that r²SCAN shows between the two. In HSE06, where we tested it, that leaves an error of about 2 meV per atom in an insulator, and up to 20 in a metal. Where both functionals give a crystal no moments and a gap of over 0.15 eV, and r²SCAN shows that the coarser mesh displaces its structure, that is corrected in the same way."}, "notes": ["B3LYP began from r²SCAN's result, and ran on a coarser k-mesh. Its energy is corrected to the usual mesh by the change that r²SCAN shows between the two, which in a metal leaves it uncertain by 5 to 20 meV per atom."], "structure": {"cell": {"a": 8.165}, "sites": [["La", "2a", 0, 0, 0], ["Ru", "8c", 0.25, 0.25, 0.25], ["P", "24g", 0, 0.1426, 0.3589]], "relaxed_in": "B3LYP", "starting_structure": "a calculated one from the Materials Project", "before_relaxation": {"space_group": "Im-3", "cell": {"a": 8.08}, "sites": [["La", "2a", 0, 0, 0], ["Ru", "8c", 0.25, 0.25, 0.25], ["P", "24g", 0, 0.1437, 0.3586]]}}, "values": {"volume_Å3_per_atom": 16.01, "density_g_per_cm3": 5.58, "formation_energy_eV_per_atom": -0.711, "band_gap_eV": 0.0, "magnetic_order": "ferromagnetic", "net_spin_moment_μB_per_formula_unit": 0.59, "largest_atomic_spin_moment_μB": 0.02}, "notes_on_the_results": {"notes": ["Relaxed LaRu₄P₁₂: space group Im-3, 17 atoms in the primitive cell, 16.01 Å³ per atom, 5.58 g/cm³", "Neighbours: La has 12 P at 3.15 Å and 8 Ru at 3.54 Å. Ru has 6 P at 2.39 Å and 2 La at 3.54 Å [RuP₆ octahedron, angles 82 to 98°]. P has 2 P at 2.30 and 2.33 Å, 2 Ru at 2.39 Å and 1 La at 3.15 Å.", "Formation energy: −0.711 eV per atom, from double hcp La (space group P6_3/mmc), hcp Ru (space group P6_3/mmc) and black P (space group Cmce; measured enthalpies usually start from red P or else from white P, which lies higher).", "Magnetism: ferromagnetic, with a net moment of 0.59 μB per formula unit (μ₀M = 0.025 T). It lies between the atoms. r²SCAN gives smaller moments or none. These came from a start with parallel high spins in B3LYP, which ended 2 meV per atom below its run from r²SCAN's state, before any atom moved. Opposed spins of that size weren't tried, so they may lie lower.", "r²SCAN had relaxed the crystal to 15.54 Å³ per atom.", "Band gap (B3LYP): none, so it is a metal."]}, "run_times": {"this_calculation": ["r²SCAN single point, 7 runs (17 atoms): from 5 s (5×5×5 k-mesh, light settings) to 9 s (7×7×7 k-mesh) on 4 vCPUs (AMD EPYC), summing to 48 s.", "r²SCAN single point (17 atoms, 7×7×7 k-mesh, spin-polarised): 6 s on 16 vCPUs (AMD EPYC).", "r²SCAN relaxation (17 atoms, 6×6×6 k-mesh, 4 steps): 9 s on 16 vCPUs (Intel Xeon).", "B3LYP single point, 3 runs (17 atoms, 4×4×4 k-mesh): from 40 s to 3.4 min (spin-polarised) on 16 vCPUs (AMD EPYC), summing to 7.1 min.", "B3LYP relaxation, 2 runs (17 atoms, 4×4×4 k-mesh, 5 steps): 2.4 min and 5.2 min (spin-polarised) on 16 vCPUs (AMD EPYC).", "Together these used 4.0 vCPU-hours."]}}